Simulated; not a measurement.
{"step": "Si3H8* → SiH3SiH2SiH2* + H*", "covered_by": "Br*, 12 in the cell, or 7.9 a nm²", "face": "TaSi₂(10-12)", "about": "Part of a network of reactions for the thermal atomic layer deposition of TaSi2 on itself. The slab was cut from the crystal at rev-vdW-DF2's lattice (a = 4.800, c = 6.586 Å), and is 7.6 Å thick, with its lowest 52% of atoms held and Si outermost. In rev-vdW-DF2 it had the lowest surface energy of 24 endings of 6 low-index faces that aren't polar, each in its smallest cell, at chemical potentials midway between those of the film's equilibria with its two neighbouring solids. In rev-vdW-DF2's tests of this slab with Cl, CO and an adatom, a finer k-mesh than the energies' moved an energy of adsorption by up to 0.009 eV (0.6%), a wider cell (where the site was the same) by 0.01 eV (0.7%), and more held layers by 0.06 eV (3.8%), where the percentages are of those energies' mean size.", "method": "Plane-wave PAW DFT in our DFT code. rev-vdW-DF2 made the structures and vibrations, from starts that learned potentials proposed, and r²SCAN+rVV10, optB88-vdW and RPBE are single points on those structures. optB88-vdW is close kin to rev-vdW-DF2, so their agreement shows little. RPBE has no dispersion, so it binds large fragments too weakly, to the slab and to each other. A star marks what is adsorbed. Energies are electronic, with no zero-point energy unless they say so. PET-MAD ran with D3 dispersion. The slab is Ta27Si60, with its lowest 45 atoms held, in a cell of 1.53 nm² by 27.5 Å, with a dipole correction. Its k-mesh is 2×2 shifted for structures and 3×3 shifted for energies, which are extrapolated from a Gaussian smearing of 0.2 eV. Each energy had a search for lower electronic states. rev-vdW-DF2's also tested for a magnet, and the other methods have spin only where it found one. In a bond or a structure the slab's atoms are marked (s) and the layer's (l), and z is from the slab's highest atom under the layer alone. Atoms count as bonded within 1.22 times the sum of their covalent radii plus 0.1 Å, and hollows of different stacking aren't told apart. Wavenumbers are with the slab held still, so by the reduced mass the stretch of a bond to one of its atoms is too low, by up to about half where that atom is much the lighter. The layer is held still too, so the stretch of a heavy atom's bond to one of its light atoms can be several times too low. The layer's copies are spectators, and whatever the equation names is added to them. Every structure has that same count, which stay whole on the slab but are arranged anew, and its energy is taken against the layer alone, as its own search arranged it, which needn't be the lowest way. What is added can squeeze the spectators into the rest of a small cell, which can cost more than on a wide face at this coverage. Only a metal atom that is added, bare or in a complex, may bond to spectators, and not if one of its ligands is their like. Any other bond to one counts as another species, and so as another step. Whether such a layer would form, or last at a process's temperature, isn't tested here. Each reactant and product is at its lowest found, in a cell of its own with the whole layer. But Si3H8* was sought by landing the free molecule, so a lower form may lie behind a barrier. A path may pass through such a form, and the values still count from the given one.", "the_layer_alone_in_rev-vdW-DF2": {"copies_by_their_bonds": {"Br to 1 Si and 1 Ta": 6, "Br to 1 Si": 5, "Br to 1 Ta": 1}, "it_rebuilds_the_face": "It moves atoms of the slab by up to about 1.4 Å."}, "search": "The learned potential PET-MAD began 18 scans and 40 guesses with the bonds half made, tried tops in 112 further arrangements of the spectators, and refined the lowest.", "known_errors": ["Against 15 barriers of small molecules on Ru, Rh, Ir and NiAl, derived from measurements (three are those of functionals that match molecular beams, one of them RPBE), the mean absolute error was 0.41 eV (46% of the mean size) in rev-vdW-DF2, 0.50 (55%) in r²SCAN+rVV10, 0.35 (39%) in optB88-vdW and 0.16 (18%) in RPBE. On average rev-vdW-DF2 put the 7 from the gas 0.56 eV (77%) too low, the 5 splittings on the surface 0.29 eV (31%) too low and the 3 recombinations 0.28 eV (22%) too high. In rev-vdW-DF2, 29 differences between them of over 0.2 eV (0.87 on average) were 58% off, and 86% had the right sign. So rev-vdW-DF2 missed our pass mark (0.2 eV and 25%, with differences under 50% off and 85% right in sign). RPBE met it. Trends between faces are barely tested. No measured case had a halogen, a precursor or a large ligand, or was on Mo or a silicide.", "That check is of clean faces. Among spectators only two values were checked, water's binding among O on Ru and CO's barrier to burning among O on Rh (with 0.44 of a layer, against the measured 0.5), and the mean absolute error was 0.18 eV (20% of the mean size) in rev-vdW-DF2, 0.33 (37%) in r²SCAN+rVV10, 0.18 (21%) in optB88-vdW and 0.27 (30%) in RPBE. These are too few for a pass.", "A lower arrangement may exist. A fragment that is no step's reactant has seldom had such a start.", "Of 161 random states and tops on covered faces, a search twice as long from another seed found one lower by over 0.1 eV for 29 (18%), by 1.12 eV at most, and only a higher one for 25. It found one for 1 of the 2 that had none.", "In 14 random cases with no spin in the narrower cells, VASP's r²SCAN+rVV10 gave the saddles' heights over their two ends within 0.008 eV of this program's on average (1.0% of their mean size), and 0.04 eV at worst."], "outcome": "Its barrier is unknown, which doesn't show that the step is slow. At the top that was found, a spectator had reacted or been pushed off, or an atom of the slab had left its site. That may mean that the layer leaves it no room or reacts with it, or only that the search failed.", "reaction_energy_eV": {"covered": {"rev-vdW-DF2": 0.01, "r²SCAN+rVV10": -0.09, "optB88-vdW": 0.15, "RPBE": 0.82, "range": "0.91 eV, 340% of their mean size (0.24 eV without RPBE)", "signs": "differ"}, "clean": {"rev-vdW-DF2": -1.0, "r²SCAN+rVV10": -1.16, "optB88-vdW": -0.85, "RPBE": -0.7}}, "notes": ["On the clean face's lowest proposed path DFT found no saddle, as it only falls towards the products, so there is no top to compare.", "Si3H8* is bound differently on the clean face (Si to 1 Si and 2 Ta; H to 1 Ta (×2)), so the two faces' values are of unlike states."], "doubts": ["Some of these results are doubtful; see the notes after them."], "notes_on_the_results": {"doubts": ["Si3H8*, with the layer, moves an atom of the slab by about 1.37 Å, so it doesn't simply lie on the face as that was cut.", "In rev-vdW-DF2 3 of 6 starts of Si3H8* didn't stay as they were. The lowest of those moved an atom of the surface by 2.1 Å, 0.84 eV above the given state.", "On PET-MAD 35 of 112 starts of Si3H8* broke up, so it may split where it reaches the slab, as most of those starts put it in a ready hole in the layer. Its state is only the lowest that stayed whole.", "In rev-vdW-DF2 3 of 4 starts of Si3H8* on the clean face didn't stay as they were. The lowest of those became SiH3SiH2* + SiH2* + H*, 0.81 eV below the given state, which may be short-lived.", "On PET-MAD 12 of 48 starts of Si3H8* on the clean face broke up, so it may split as it lands. Its state is only the lowest that stayed whole.", "H*, with the layer, moves an atom of the slab by about 1.39 Å, so it doesn't simply lie on the face as that was cut.", "SiH3SiH2SiH2*, with the layer, moves an atom of the slab by about 1.97 Å, so it doesn't simply lie on the face as that was cut.", "In rev-vdW-DF2 1 of 4 starts of SiH3SiH2SiH2* on the clean face didn't stay as they were. The lowest of those became SiH3SiHSiH* + 2 H*, 0.05 eV above the given state, which may be short-lived."]}, "run_times": ["a search for a fragment's layers with the learned potential PET-MAD (109 atoms): 3,110 s on 16 vCPUs (AMD EPYC).", "anneals by molecular dynamics, and relaxations with a learned potential, and not DFT (99 atoms): 97 s on one shared H100.", "relaxations with a learned potential, and not DFT (99 atoms): 2 s on one shared H100.", "rev-vdW-DF2 relaxation of a slab in our DFT code, 4 runs (99 atoms): 123 to 161 s each on 16 vCPUs (AMD EPYC).", "rev-vdW-DF2 single point on a slab in our DFT code, with a search for lower electronic states, 4 runs (99 to 110 atoms): 35 to 465 s each on 16 vCPUs (AMD EPYC, Intel Xeon).", "a search for a fragment's poses with the learned potential PET-MAD (98 atoms): 548 s on 16 vCPUs (AMD EPYC).", "a search for a step's saddles with the learned potential PET-MAD, 2 runs (98 to 110 atoms): 1,304 to 1,458 s each on 16 vCPUs (AMD EPYC, Intel Xeon).", "a search for a fragment's poses among spectators with the learned potential PET-MAD (110 atoms): 2,400 s on 16 vCPUs (Intel Xeon).", "rev-vdW-DF2 search for a saddle and its ends in our DFT code, with the learned potential PET-MAD choosing the steps (110 atoms): 1,575 s on 16 vCPUs (AMD EPYC).", "r²SCAN+rVV10 single point on a slab in our DFT code, with a search for lower electronic states, 2 runs (99 to 110 atoms): 361 to 790 s each on 16 vCPUs (Intel Xeon).", "optB88-vdW single point on a slab in our DFT code, with a search for lower electronic states, 2 runs (99 to 110 atoms): 130 to 145 s each on 16 vCPUs (Intel Xeon).", "RPBE single point on a slab in our DFT code, with a search for lower electronic states, 2 runs (99 to 110 atoms): 66 to 98 s each on 16 vCPUs (AMD EPYC, Intel Xeon).", "rev-vdW-DF2 force constants of an adsorbate by finite differences in our DFT code, 2 runs (110 atoms): 568 to 1,113 s each on 16 vCPUs (AMD EPYC, Intel Xeon)."]}